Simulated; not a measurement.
{"series": "Wet etching by water, with 3 further water molecules: SiR with three bridges to the cage Si₄(CH₂)₆", "what_changes": "the group R on the centre", "about": "These values are gathered from the members' own records, and the series may have further members that aren't given here. A pair of members is compared in the methods that have both. The methods disagree on it if two put it in opposite orders, each by more than any stated margin, and it's otherwise too close to tell if one is within that margin. Signs are counted likewise. A percentage is null where the mean size is within the margin. Agreement between methods doesn't show that they're right.", "quantities": [{"quantity": "the free-energy barrier at 25 °C, in kJ/mol, as the largest rise from the separate reactants, their complex or an intermediate", "methods_and_checks": ["Each cluster is a free molecule, whose name gives the bond that breaks after a dash, or as atoms 1 and 2 of its SMILES, and one step's rate isn't a film's etch rate. The functionals' values are def2-TZVPD single points by PySCF 2.15.1, in SMD water unless another continuum is named, on B3LYP-D4's structures, which a learned potential proposed, and with B3LYP-D4's vibrations. Any CCSD(T) is Psi4 1.11's DLPNO, with MP2's correction to the basis limit and ωB97M-V's solvation. The separate reactants are the cluster alone, and the etchant with its waters, each at 1 mol/L but for water, which is pure. Every method's barrier is along the path whose top is the lowest found by ωB97M-V, though it may start from a minimum beside that path, and every method's highest free energy is on that same path, which needn't be the lowest by the other methods. These calculations missed their check against measurements. ωB97M-V's barriers are 13 kJ/mol (17%) off on average for molecules in water, and order 49 of 53 clearly different pairs rightly, but its differences are about as far off as the measured ones are large. Against films' etch rates it's 27 kJ/mol (30%) off for Si, Ge and their compounds, and 44 (54%) too low for metals' oxides. It orders only 24 of 35 clear pairs of films rightly, and wrongly makes nitride faster than silica in dilute HF, and Ge slower than Si in H₂O₂."], "members": [{"member": "SiH–CH₂ at a corner of the cage Si₄(CH₂)₆, whose other corners bear H", "note": "Associative.", "ωB97M-V": 218.3, "PBE0-D3(BJ)": 215.8, "r²SCAN-D4": 208.7, "LC-ωPBE-D3(BJ)": 226.3, "ωB97M-V in C-PCM": 234.3}, {"member": "Si(OH)–CH₂ at a corner of the cage Si₄(CH₂)₆, whose other corners bear H", "note": "Dissociative.", "ωB97M-V": 208.5, "PBE0-D3(BJ)": 194.8, "r²SCAN-D4": 182.8, "LC-ωPBE-D3(BJ)": 205.9, "ωB97M-V in C-PCM": 216.6}, {"member": "SiF–CH₂ at a corner of the cage Si₄(CH₂)₆, whose other corners bear H", "note": "Associative.", "ωB97M-V": 190.1, "PBE0-D3(BJ)": 187.4, "r²SCAN-D4": 177.6, "LC-ωPBE-D3(BJ)": 197.0, "ωB97M-V in C-PCM": 201.7}], "agreement": {"margin": 4.0, "all methods": {"on_each_member's_sign": {"agree": 3, "disagree": 0}, "on_each_pair's_order": {"agree": 3, "disagree": 0}}, "PBE0-D3(BJ) against ωB97M-V": {"on_each_member's_sign": {"agree": 3, "disagree": 0}, "on_each_pair's_order": {"agree": 3, "disagree": 0}, "mean_difference": -6.3, "mean_absolute_difference_as_percent_of_the_mean_size": 3.1, "mean_absolute_difference_in_changes_between_members_as_percent_of_their_mean_size": 39.7}, "r²SCAN-D4 against ωB97M-V": {"on_each_member's_sign": {"agree": 3, "disagree": 0}, "on_each_pair's_order": {"agree": 3, "disagree": 0}, "mean_difference": -15.9, "mean_absolute_difference_as_percent_of_the_mean_size": 7.7, "mean_absolute_difference_in_changes_between_members_as_percent_of_their_mean_size": 57.1}, "LC-ωPBE-D3(BJ) against ωB97M-V": {"on_each_member's_sign": {"agree": 3, "disagree": 0}, "on_each_pair's_order": {"agree": 3, "disagree": 0}, "mean_difference": 4.1, "mean_absolute_difference_as_percent_of_the_mean_size": 2.8, "mean_absolute_difference_in_changes_between_members_as_percent_of_their_mean_size": 37.6}, "ωB97M-V in C-PCM against ωB97M-V": {"on_each_member's_sign": {"agree": 3, "disagree": 0}, "on_each_pair's_order": {"agree": 3, "disagree": 0}, "mean_difference": 11.9, "mean_absolute_difference_as_percent_of_the_mean_size": 5.8, "mean_absolute_difference_in_changes_between_members_as_percent_of_their_mean_size": 28.0}}}, {"quantity": "the path's highest free energy above the separate reactants at 25 °C, in kJ/mol", "methods_and_checks": ["Each cluster is a free molecule, whose name gives the bond that breaks after a dash, or as atoms 1 and 2 of its SMILES, and one step's rate isn't a film's etch rate. The functionals' values are def2-TZVPD single points by PySCF 2.15.1, in SMD water unless another continuum is named, on B3LYP-D4's structures, which a learned potential proposed, and with B3LYP-D4's vibrations. Any CCSD(T) is Psi4 1.11's DLPNO, with MP2's correction to the basis limit and ωB97M-V's solvation. The separate reactants are the cluster alone, and the etchant with its waters, each at 1 mol/L but for water, which is pure. Every method's barrier is along the path whose top is the lowest found by ωB97M-V, though it may start from a minimum beside that path, and every method's highest free energy is on that same path, which needn't be the lowest by the other methods. These calculations missed their check against measurements. ωB97M-V's barriers are 13 kJ/mol (17%) off on average for molecules in water, and order 49 of 53 clearly different pairs rightly, but its differences are about as far off as the measured ones are large. Against films' etch rates it's 27 kJ/mol (30%) off for Si, Ge and their compounds, and 44 (54%) too low for metals' oxides. It orders only 24 of 35 clear pairs of films rightly, and wrongly makes nitride faster than silica in dilute HF, and Ge slower than Si in H₂O₂."], "members": [{"member": "SiH–CH₂ at a corner of the cage Si₄(CH₂)₆, whose other corners bear H", "ωB97M-V": 218.3, "PBE0-D3(BJ)": 215.8, "r²SCAN-D4": 208.7, "LC-ωPBE-D3(BJ)": 226.3, "ωB97M-V in C-PCM": 234.3}, {"member": "Si(OH)–CH₂ at a corner of the cage Si₄(CH₂)₆, whose other corners bear H", "ωB97M-V": 208.5, "PBE0-D3(BJ)": 194.8, "r²SCAN-D4": 182.8, "LC-ωPBE-D3(BJ)": 205.9, "ωB97M-V in C-PCM": 216.6}, {"member": "SiF–CH₂ at a corner of the cage Si₄(CH₂)₆, whose other corners bear H", "ωB97M-V": 190.1, "PBE0-D3(BJ)": 187.4, "r²SCAN-D4": 177.6, "LC-ωPBE-D3(BJ)": 197.0, "ωB97M-V in C-PCM": 201.7}], "agreement": {"margin": 4.0, "all methods": {"on_each_member's_sign": {"agree": 3, "disagree": 0}, "on_each_pair's_order": {"agree": 3, "disagree": 0}}, "PBE0-D3(BJ) against ωB97M-V": {"on_each_member's_sign": {"agree": 3, "disagree": 0}, "on_each_pair's_order": {"agree": 3, "disagree": 0}, "mean_difference": -6.3, "mean_absolute_difference_as_percent_of_the_mean_size": 3.1, "mean_absolute_difference_in_changes_between_members_as_percent_of_their_mean_size": 39.7}, "r²SCAN-D4 against ωB97M-V": {"on_each_member's_sign": {"agree": 3, "disagree": 0}, "on_each_pair's_order": {"agree": 3, "disagree": 0}, "mean_difference": -15.9, "mean_absolute_difference_as_percent_of_the_mean_size": 7.7, "mean_absolute_difference_in_changes_between_members_as_percent_of_their_mean_size": 57.1}, "LC-ωPBE-D3(BJ) against ωB97M-V": {"on_each_member's_sign": {"agree": 3, "disagree": 0}, "on_each_pair's_order": {"agree": 3, "disagree": 0}, "mean_difference": 4.1, "mean_absolute_difference_as_percent_of_the_mean_size": 2.8, "mean_absolute_difference_in_changes_between_members_as_percent_of_their_mean_size": 37.6}, "ωB97M-V in C-PCM against ωB97M-V": {"on_each_member's_sign": {"agree": 3, "disagree": 0}, "on_each_pair's_order": {"agree": 3, "disagree": 0}, "mean_difference": 11.9, "mean_absolute_difference_as_percent_of_the_mean_size": 5.8, "mean_absolute_difference_in_changes_between_members_as_percent_of_their_mean_size": 28.0}}}, {"quantity": "the free energy of the whole reaction with the neutral reagent, between separate molecules with no explicit water at 25 °C, in kJ/mol", "methods_and_checks": ["Each cluster is a free molecule, whose name gives the bond that breaks after a dash, or as atoms 1 and 2 of its SMILES, and one step's rate isn't a film's etch rate. The functionals' values are def2-TZVPD single points by PySCF 2.15.1, in SMD water unless another continuum is named, on B3LYP-D4's structures, which a learned potential proposed, and with B3LYP-D4's vibrations. Any CCSD(T) is Psi4 1.11's DLPNO, with MP2's correction to the basis limit and ωB97M-V's solvation. The separate reactants are the cluster alone, and the etchant with its waters, each at 1 mol/L but for water, which is pure.", "Against eight measured equilibria, ωB97M-V's net reactions are 28 kJ/mol (109%) too favourable for the four in which HF replaces a borate's OH, and 6 (47%) off on average for the rest."], "members": [{"member": "SiH–CH₂ at a corner of the cage Si₄(CH₂)₆, whose other corners bear H", "ωB97M-V": -55.0, "PBE0-D3(BJ)": -48.8, "r²SCAN-D4": -59.1, "LC-ωPBE-D3(BJ)": -47.1, "CCSD(T)": -52.5, "ωB97M-V in C-PCM": -57.6}, {"member": "Si(OH)–CH₂ at a corner of the cage Si₄(CH₂)₆, whose other corners bear H", "ωB97M-V": -61.4, "PBE0-D3(BJ)": -53.9, "r²SCAN-D4": -65.4, "LC-ωPBE-D3(BJ)": -53.0, "CCSD(T)": -58.7, "ωB97M-V in C-PCM": -65.0}, {"member": "SiF–CH₂ at a corner of the cage Si₄(CH₂)₆, whose other corners bear H", "ωB97M-V": -57.8, "PBE0-D3(BJ)": -53.9, "r²SCAN-D4": -65.1, "LC-ωPBE-D3(BJ)": -49.6, "CCSD(T)": -57.5, "ωB97M-V in C-PCM": -60.0}], "agreement": {"margin": 4.0, "all methods": {"on_each_member's_sign": {"agree": 3, "disagree": 0}, "on_each_pair's_order": {"agree": 1, "disagree": 0, "too_close_to_tell": 2}}, "PBE0-D3(BJ) against ωB97M-V": {"on_each_member's_sign": {"agree": 3, "disagree": 0}, "on_each_pair's_order": {"agree": 1, "disagree": 0, "too_close_to_tell": 2}, "mean_difference": 5.87, "mean_absolute_difference_as_percent_of_the_mean_size": 10.1, "mean_absolute_difference_in_changes_between_members_as_percent_of_their_mean_size": 56.3}, "r²SCAN-D4 against ωB97M-V": {"on_each_member's_sign": {"agree": 3, "disagree": 0}, "on_each_pair's_order": {"agree": 1, "disagree": 0, "too_close_to_tell": 2}, "mean_difference": -5.13, "mean_absolute_difference_as_percent_of_the_mean_size": 8.8, "mean_absolute_difference_in_changes_between_members_as_percent_of_their_mean_size": 51.6}, "LC-ωPBE-D3(BJ) against ωB97M-V": {"on_each_member's_sign": {"agree": 3, "disagree": 0}, "on_each_pair's_order": {"agree": 1, "disagree": 0, "too_close_to_tell": 2}, "mean_difference": 8.17, "mean_absolute_difference_as_percent_of_the_mean_size": 14.1, "mean_absolute_difference_in_changes_between_members_as_percent_of_their_mean_size": 7.8}, "CCSD(T) against ωB97M-V": {"on_each_member's_sign": {"agree": 3, "disagree": 0}, "on_each_pair's_order": {"agree": 1, "disagree": 0, "too_close_to_tell": 2}, "mean_difference": 1.83, "mean_absolute_difference_as_percent_of_the_mean_size": 3.2, "mean_absolute_difference_in_changes_between_members_as_percent_of_their_mean_size": 37.5}, "ωB97M-V in C-PCM against ωB97M-V": {"on_each_member's_sign": {"agree": 3, "disagree": 0}, "on_each_pair's_order": {"agree": 1, "disagree": 0, "too_close_to_tell": 2}, "mean_difference": -2.8, "mean_absolute_difference_as_percent_of_the_mean_size": 4.8, "mean_absolute_difference_in_changes_between_members_as_percent_of_their_mean_size": 21.9}}}]}